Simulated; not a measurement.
{"formula": "C22H10F6", "space_group": "P2_1/c", "property": "Bader charges", "method": {"name": "r²SCAN+rVV10, with Bader's analysis of the density", "program": "our DFT code", "known_error": "In our tests on over 100 crystals, our DFT code's and VASP's mean charges of an element differed by 0.01 e in the median, and by about 0.3 e at most, in perchlorates, where our DFT code's match a calculation with all the electrons."}, "notes": ["Sites are numbered by element in the order of the structure's list, and are given only where an element's atoms differ by 0.05 e or more.", "A Bader charge is not an oxidation state: in a salt it's usually smaller, and in an alloy it also counts how the atoms share the space.", "Our own script averages the atoms' charges, and gives any maximum of the density on a bond between two like atoms of a non-metal or metalloid to those atoms.", "The remaining notes are on the crystal's structure and ground state.", "In a crystal of molecules, the gap in r²SCAN+rVV10 was typically 35 to 45% narrower than by G₀W₀ in our tests."], "values": {"mean_charges_e": {"C": 0.15, "H": 0.07, "F": -0.67}, "charges_of_unlike_sites_e": {"C1": 0.66, "C2": 0.65, "C3": 0.66, "C4": -0.03, "C5": -0.05, "C6": -0.04, "C7": -0.02, "C8": -0.02, "C9": -0.04, "C10": -0.03, "C11": -0.05}, "mean_basin_volumes_Å3": {"C": 9.7, "H": 6.5, "F": 15.9}}, "structure": {"cell": {"a": 6.7, "b": 13.105, "c": 9.045, "beta": 105.82}, "sites": [["C", "4e", 0.0178, 0.1046, 0.0238], ["C", "4e", 0.0775, 0.5663, 0.6212], ["C", "4e", 0.0963, 0.0382, 0.145], ["C", "4e", 0.2408, 0.5437, 0.1126], ["C", "4e", 0.2813, 0.0558, 0.6652], ["C", "4e", 0.3002, 0.6258, 0.2117], ["C", "4e", 0.3828, 0.075, 0.8198], ["C", "4e", 0.4065, 0.6105, 0.3663], ["C", "4e", 0.4226, 0.1762, 0.8793], ["C", "4e", 0.448, 0.5089, 0.4217], ["C", "4e", 0.4751, 0.6932, 0.4708], ["H", "4e", 0.1608, 0.5574, -0.0068], ["H", "4e", 0.2326, 0.1196, 0.5873], ["H", "4e", 0.265, 0.7029, 0.1697], ["H", "4e", 0.3691, 0.2397, 0.8018], ["H", "4e", 0.4438, 0.7294, 0.928], ["F", "4e", 0.0323, 0.205, 0.047], ["F", "4e", 0.1502, 0.6301, 0.7382], ["F", "4e", 0.1905, 0.0748, 0.2837]], "relaxed_in": "r²SCAN+rVV10", "starting_structure": "a measured one from the Crystallography Open Database"}, "ground_state": {"method": "r²SCAN+rVV10", "program": "our DFT code", "energy_above_hull_meV_per_atom": 274, "magnetic_order": "none"}, "notes_on_the_results": {"notes": ["The basins leave out 2% of the cell, where the density is under 0.001 electrons per bohr³.", "The remaining notes are on the crystal's structure and ground state.", "Its volume ends 5% smaller than in the measured structure from which it began. The calculation leaves out thermal and zero-point expansion."]}, "run_times": {"this_property": ["Our DFT code, r²SCAN+rVV10 single point with Bader charges (76 atoms, 48 k-points): 42 s on 16 vCPUs (Intel Xeon)."]}}